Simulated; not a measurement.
{"series": "Responses to fields and strains: GaN with n Lu on cation sites, in a cell of 48 formula units, as a film at 0% strain", "what_changes": "the number n", "about": "These values are gathered from the members' own records, and the series may have further members that aren't given here. A pair of members is compared in the methods that have both. The methods disagree on it if two put it in opposite orders, each by more than any stated margin, and it's otherwise too close to tell if one is within that margin. Signs are counted likewise. A percentage is null where the mean size is within the margin. Agreement between methods doesn't show that they're right.", "quantities": [{"quantity": "the wurtzite phase's static permittivity along c", "methods_and_checks": ["DFT, for one domain at 0 K, from structures that the learned potential PET-MAD proposed. Each functional has its own relaxations. Against measurements, the static permittivity of stress-free cells in r²SCAN+rVV10 had errors of +0 to +1% (2 values) in GaN."], "members": [{"member": "n = 0 (Ga48N48)", "r²SCAN+rVV10": 10.54, "r²SCAN": 10.63, "PBEsol": 11.19, "LDA": 10.7}, {"member": "n = 4 (Ga44Lu4N48)", "r²SCAN+rVV10": 11.11, "r²SCAN": 11.2, "PBEsol": 11.76, "LDA": 11.28}, {"member": "n = 8 (Ga40Lu8N48)", "r²SCAN+rVV10": 11.68, "r²SCAN": 11.76, "PBEsol": 12.34, "LDA": 11.88}, {"member": "n = 16 (Ga32Lu16N48)", "r²SCAN+rVV10": 12.94, "r²SCAN": 12.98, "PBEsol": 13.62, "LDA": 13.19}], "agreement": {"margin": 0.05, "all methods": {"on_each_member's_sign": {"agree": 4, "disagree": 0}, "on_each_pair's_order": {"agree": 6, "disagree": 0}}, "r²SCAN against r²SCAN+rVV10": {"on_each_member's_sign": {"agree": 4, "disagree": 0}, "on_each_pair's_order": {"agree": 6, "disagree": 0}, "mean_difference": 0.075, "mean_absolute_difference_as_percent_of_the_mean_size": 0.6, "mean_absolute_difference_in_changes_between_members_as_percent_of_their_mean_size": 2.1}, "PBEsol against r²SCAN+rVV10": {"on_each_member's_sign": {"agree": 4, "disagree": 0}, "on_each_pair's_order": {"agree": 6, "disagree": 0}, "mean_difference": 0.66, "mean_absolute_difference_as_percent_of_the_mean_size": 5.7, "mean_absolute_difference_in_changes_between_members_as_percent_of_their_mean_size": 1.3}, "LDA against r²SCAN+rVV10": {"on_each_member's_sign": {"agree": 4, "disagree": 0}, "on_each_pair's_order": {"agree": 6, "disagree": 0}, "mean_difference": 0.195, "mean_absolute_difference_as_percent_of_the_mean_size": 1.7, "mean_absolute_difference_in_changes_between_members_as_percent_of_their_mean_size": 3.9}}}, {"quantity": "the wurtzite phase's e33, in C/m²", "methods_and_checks": ["DFT, for one domain at 0 K, from structures that the learned potential PET-MAD proposed. Each functional has its own relaxations. This quantity wasn't checked against measurements in GaN."], "members": [{"member": "n = 0 (Ga48N48)", "r²SCAN+rVV10": 0.79, "r²SCAN": 0.73, "PBEsol": 0.75, "LDA": 0.81}, {"member": "n = 4 (Ga44Lu4N48)", "r²SCAN+rVV10": 1.03, "r²SCAN": 0.97, "PBEsol": 0.98, "LDA": 1.05}, {"member": "n = 8 (Ga40Lu8N48)", "r²SCAN+rVV10": 1.26, "r²SCAN": 1.19, "PBEsol": 1.21, "LDA": 1.28}, {"member": "n = 16 (Ga32Lu16N48)", "r²SCAN+rVV10": 1.75, "r²SCAN": 1.66, "PBEsol": 1.71, "LDA": 1.79}], "agreement": {"margin": 0.015, "all methods": {"on_each_member's_sign": {"agree": 4, "disagree": 0}, "on_each_pair's_order": {"agree": 6, "disagree": 0}}, "r²SCAN against r²SCAN+rVV10": {"on_each_member's_sign": {"agree": 4, "disagree": 0}, "on_each_pair's_order": {"agree": 6, "disagree": 0}, "mean_difference": -0.07, "mean_absolute_difference_as_percent_of_the_mean_size": 5.8, "mean_absolute_difference_in_changes_between_members_as_percent_of_their_mean_size": 3.2}, "PBEsol against r²SCAN+rVV10": {"on_each_member's_sign": {"agree": 4, "disagree": 0}, "on_each_pair's_order": {"agree": 6, "disagree": 0}, "mean_difference": -0.045, "mean_absolute_difference_as_percent_of_the_mean_size": 3.7, "mean_absolute_difference_in_changes_between_members_as_percent_of_their_mean_size": 1.3}, "LDA against r²SCAN+rVV10": {"on_each_member's_sign": {"agree": 4, "disagree": 0}, "on_each_pair's_order": {"agree": 6, "disagree": 0}, "mean_difference": 0.025, "mean_absolute_difference_as_percent_of_the_mean_size": 2.1, "mean_absolute_difference_in_changes_between_members_as_percent_of_their_mean_size": 1.9}}}, {"quantity": "the wurtzite phase's d33 with its plane clamped, in pm/V", "methods_and_checks": ["DFT, for one domain at 0 K, from structures that the learned potential PET-MAD proposed. Each functional has its own relaxations. This quantity wasn't checked against measurements in GaN."], "members": [{"member": "n = 0 (Ga48N48)", "r²SCAN+rVV10": 1.96, "r²SCAN": 1.82, "PBEsol": 1.96, "LDA": 1.98}, {"member": "n = 4 (Ga44Lu4N48)", "r²SCAN+rVV10": 3.03, "r²SCAN": 2.85, "PBEsol": 3.04, "LDA": 3.03}, {"member": "n = 8 (Ga40Lu8N48)", "r²SCAN+rVV10": 4.25, "r²SCAN": 4.03, "PBEsol": 4.32, "LDA": 4.29}, {"member": "n = 16 (Ga32Lu16N48)", "r²SCAN+rVV10": 7.79, "r²SCAN": 7.4, "PBEsol": 8.03, "LDA": 7.93}], "agreement": {"margin": 0.05, "all methods": {"on_each_member's_sign": {"agree": 4, "disagree": 0}, "on_each_pair's_order": {"agree": 6, "disagree": 0}}, "r²SCAN against r²SCAN+rVV10": {"on_each_member's_sign": {"agree": 4, "disagree": 0}, "on_each_pair's_order": {"agree": 6, "disagree": 0}, "mean_difference": -0.232, "mean_absolute_difference_as_percent_of_the_mean_size": 5.5, "mean_absolute_difference_in_changes_between_members_as_percent_of_their_mean_size": 4.2}, "PBEsol against r²SCAN+rVV10": {"on_each_member's_sign": {"agree": 4, "disagree": 0}, "on_each_pair's_order": {"agree": 6, "disagree": 0}, "mean_difference": 0.08, "mean_absolute_difference_as_percent_of_the_mean_size": 1.9, "mean_absolute_difference_in_changes_between_members_as_percent_of_their_mean_size": 4.2}, "LDA against r²SCAN+rVV10": {"on_each_member's_sign": {"agree": 4, "disagree": 0}, "on_each_pair's_order": {"agree": 6, "disagree": 0}, "mean_difference": 0.05, "mean_absolute_difference_as_percent_of_the_mean_size": 1.2, "mean_absolute_difference_in_changes_between_members_as_percent_of_their_mean_size": 2.4}}}, {"quantity": "the wurtzite phase's thickness coupling kt², in %", "methods_and_checks": ["DFT, for one domain at 0 K, from structures that the learned potential PET-MAD proposed. Each functional has its own relaxations. This quantity wasn't checked against measurements in GaN."], "members": [{"member": "n = 0 (Ga48N48)", "r²SCAN+rVV10": 1.6, "r²SCAN": 1.4, "PBEsol": 1.5, "LDA": 1.7}, {"member": "n = 4 (Ga44Lu4N48)", "r²SCAN+rVV10": 3.1, "r²SCAN": 2.7, "PBEsol": 2.8, "LDA": 3.1}, {"member": "n = 8 (Ga40Lu8N48)", "r²SCAN+rVV10": 4.9, "r²SCAN": 4.4, "PBEsol": 4.6, "LDA": 5.0}, {"member": "n = 16 (Ga32Lu16N48)", "r²SCAN+rVV10": 10.7, "r²SCAN": 9.7, "PBEsol": 10.2, "LDA": 10.9}], "agreement": {"margin": 0.15, "all methods": {"on_each_member's_sign": {"agree": 4, "disagree": 0}, "on_each_pair's_order": {"agree": 6, "disagree": 0}}, "r²SCAN against r²SCAN+rVV10": {"on_each_member's_sign": {"agree": 4, "disagree": 0}, "on_each_pair's_order": {"agree": 6, "disagree": 0}, "mean_difference": -0.525, "mean_absolute_difference_as_percent_of_the_mean_size": 10.3, "mean_absolute_difference_in_changes_between_members_as_percent_of_their_mean_size": 8.6}, "PBEsol against r²SCAN+rVV10": {"on_each_member's_sign": {"agree": 4, "disagree": 0}, "on_each_pair's_order": {"agree": 6, "disagree": 0}, "mean_difference": -0.3, "mean_absolute_difference_as_percent_of_the_mean_size": 5.9, "mean_absolute_difference_in_changes_between_members_as_percent_of_their_mean_size": 4.1}, "LDA against r²SCAN+rVV10": {"on_each_member's_sign": {"agree": 4, "disagree": 0}, "on_each_pair's_order": {"agree": 6, "disagree": 0}, "mean_difference": 0.1, "mean_absolute_difference_as_percent_of_the_mean_size": 2.0, "mean_absolute_difference_in_changes_between_members_as_percent_of_their_mean_size": 2.1}}}, {"quantity": "the wurtzite phase's C33, in GPa", "methods_and_checks": ["DFT, for one domain at 0 K, from structures that the learned potential PET-MAD proposed. Each functional has its own relaxations. Against measurements, the stiffness of stress-free cells in r²SCAN+rVV10 had errors of −2 to +5% (5 values) in GaN."], "members": [{"member": "n = 0 (Ga48N48)", "r²SCAN+rVV10": 404.0, "r²SCAN": 399.0, "PBEsol": 382.0, "LDA": 409.0}, {"member": "n = 4 (Ga44Lu4N48)", "r²SCAN+rVV10": 342.0, "r²SCAN": 339.0, "PBEsol": 324.0, "LDA": 346.0}, {"member": "n = 8 (Ga40Lu8N48)", "r²SCAN+rVV10": 296.0, "r²SCAN": 294.0, "PBEsol": 280.0, "LDA": 298.0}, {"member": "n = 16 (Ga32Lu16N48)", "r²SCAN+rVV10": 225.0, "r²SCAN": 225.0, "PBEsol": 213.0, "LDA": 226.0}], "agreement": {"margin": 1.5, "all methods": {"on_each_member's_sign": {"agree": 4, "disagree": 0}, "on_each_pair's_order": {"agree": 6, "disagree": 0}}, "r²SCAN against r²SCAN+rVV10": {"on_each_member's_sign": {"agree": 4, "disagree": 0}, "on_each_pair's_order": {"agree": 6, "disagree": 0}, "mean_difference": -2.5, "mean_absolute_difference_as_percent_of_the_mean_size": 0.8, "mean_absolute_difference_in_changes_between_members_as_percent_of_their_mean_size": 2.7}, "PBEsol against r²SCAN+rVV10": {"on_each_member's_sign": {"agree": 4, "disagree": 0}, "on_each_pair's_order": {"agree": 6, "disagree": 0}, "mean_difference": -17.0, "mean_absolute_difference_as_percent_of_the_mean_size": 5.4, "mean_absolute_difference_in_changes_between_members_as_percent_of_their_mean_size": 5.5}, "LDA against r²SCAN+rVV10": {"on_each_member's_sign": {"agree": 4, "disagree": 0}, "on_each_pair's_order": {"agree": 6, "disagree": 0}, "mean_difference": 3.0, "mean_absolute_difference_as_percent_of_the_mean_size": 0.9, "mean_absolute_difference_in_changes_between_members_as_percent_of_their_mean_size": 2.4}}}]}